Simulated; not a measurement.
{"what": "Modifying a surface, as before an etch: added O, on Si₀.₅Ge₀.₅(100)-(2×1), with one H on each dimer atom", "coverage": "4 O atoms in the cell, which is 3.3 per nm², or 1/2 for each (1×1) cell of the unreconstructed face", "series": "The coverage changes, through 1, 2, 4, 8, 16 and 24 in the cell.", "method": "Plane-wave PAW DFT in our DFT code, with a smooth cutoff centred on 570 eV, a Γ-centred 3×3 mesh, a dipole correction, and Gaussian smearing of 0.02 eV, extrapolated to zero. Slabs and gases were relaxed in r²SCAN+rVV10. RPBE, rev-vdW-DF2 and HSE06 are single points on the r²SCAN+rVV10 structures and lattice, and of those only rev-vdW-DF2 has dispersion. The cell keeps the untreated lattice, so a modified layer can be strained. Energies have no zero-point, thermal or spin–orbit terms, and none is a barrier. Each slab's energy had a search for lower electronic states, spin-polarised ones included (a lighter one in HSE06). Each gas is the lowest of a few shapes, in each functional's own lowest spin, which needn't be the measured ground state.", "starting_surface": "Ge₂₈H₂₄Si₂₈, over 122.5 Å². The slab was cut from the bulk crystal, with 7 atomic layers and an H-capped back. The lowest 2 layers and their H are held. The alloy is one random arrangement, with each layer half Ge and every dimer Si–Ge, whereas Ge gathers at a real face.", "search": "Basin hopping with short anneals, on the learned potentials PET-MAD-XS and PET-MAD-S (1.6), which have no spin, tried 4,592 structures, with the added atoms on the surface, in its bonds and beneath it. From the lowest, 200 more were tried on another learned potential. The lowest structures from other starting surfaces and at a neighbouring coverage (after a further search) were also tried here, first on a learned potential. The surface's own atoms could move, but none was added or lost. A structure didn't count if a molecule had come off, if two like added atoms had bonded, if one lay among the held atoms, or if it stood over 6 Å above the starting top. In a rebuilt layer Si and Ge could change places, so its mean, and its step from a plain overlayer, can include that gain. DFT calculated 17 of them and relaxed 6, with PET-MAD-S choosing the optimiser's steps. The lowest in this cell needn't be the real surface's form, nor one that it can reach.", "known_errors": "This kind's check against measurements passed for structures, and missed for energies and levels. In r²SCAN+rVV10, 25 bond lengths of adatoms on metals, Si and Ge were off by a mean 1.3% (0.03 Å), and the commonest site was right in all 30 layers, though for I on Ni(100) the lowest structure was a rebuilt one, and not the measured overlayer. It overbound H, O, Cl and I on metals by a mean 12% of the bond to the free atom (0.41 eV in 14 cases, against a mark of 8%), and by 28% in the four with a halogen. On those 14, rev-vdW-DF2 erred by 12% and RPBE by 5%. They take the lowest calculated coverage, which can be below the measured one. In r²SCAN+rVV10, eight changes of a work function, ionisation energy or electron affinity were off by a mean 38% (0.51 eV, against a mark of 25%), and 11 of 12 measured signs were right. The largest error was 87% (2.6 eV), for O on diamond, where the search found a rebuilt layer that the real surface needn't have. No binding energy was checked on a semiconductor. Against nine measured enthalpies of reactions among main-group gases, the bare electronic energies were off by a mean 2% (0.16 eV) in r²SCAN+rVV10, 8% in RPBE, 5% in rev-vdW-DF2 and 2% in HSE06. Against four of tungsten's fluorides, which also lack spin–orbit coupling, r²SCAN+rVV10 overbound by a mean 7% (0.9 eV). Removal energies haven't been checked against measurements, and aren't etch rates. They can jump by several eV between coverages, with how well the hole heals. Of about 1,600 whose remaining atoms another calculation also reached, a fifth were over 10% lower with the rest in its lowest known form. RPBE's removal energies can be far below the others'. In one test each on Si, TiN and HfO₂, relaxing the slabs in RPBE at its own volume raised them by 1, 5 and 19% (up to 0.65 eV), which closed under a fifth of that difference. A second search, twice as hard and from another seed, ended over 0.05 eV a cell above or below the first in 3 of 78 plain overlayers, and in 33 of 76 rebuilt layers. Those 33 differed by a median 3% of the mean reaction energy (0.04 eV), and four by over 10%. On the same structures and one k-point, VASP differed from our DFT code by a mean 0.7% in both 173 reaction energies (0.01 eV) and 100 removal energies (0.03 eV). Lower structures can still have been missed. A rebuilt layer's shift of levels depends on the structure that its search ended in, which all the methods share. In 76 such layers a second search moved it by a mean 22% (0.24 eV) in r²SCAN+rVV10, and by up to 2 eV, with a change of sign. It moved 78 plain overlayers' shifts by a mean 4%, and seven of those by 0.05 to 0.5 eV.", "lowest_structure_in_r²SCAN+rVV10": "Back bonds broken in the cell: 4. Added atoms that lie beneath a neighbour: 2.", "reaction_energies_eV (negative is downhill)": [{"reaction": "1/2 O₂(g) → O(surface)", "mean_from_the_starting_surface": {"r²SCAN+rVV10": -3.86, "RPBE": -3.17, "rev-vdW-DF2": -3.66, "HSE06": -3.64}, "methods_on_its_sign": "they agree", "mean_from_2_to_4_in_the_cell": {"r²SCAN+rVV10": -4.03, "RPBE": -3.3, "rev-vdW-DF2": -3.82, "HSE06": -3.8}}, {"reaction": "O(g) → O(surface)", "mean_from_the_starting_surface": {"r²SCAN+rVV10": -6.69, "RPBE": -6.06, "rev-vdW-DF2": -6.74, "HSE06": -6.36}, "methods_on_its_sign": "they agree"}, {"reaction": "H₂O(g) → O(surface) + H₂(g)", "mean_from_the_starting_surface": {"r²SCAN+rVV10": -1.37, "RPBE": -0.8, "rev-vdW-DF2": -1.23, "HSE06": -1.03}, "methods_on_its_sign": "they agree"}], "taking_off_an_atom": {"about": "The energy to take one atom of the surface into the gas, alone or with ligands from within 5 Å. PET-MAD-S ranked up to 12 unlike atoms that have enough within that reach, mostly with only their own and the nearest others, and DFT relaxed what the easiest of those left behind. That had no further search, so each value is an upper bound on its reaction's energy in this cell. A lone atom was taken from a modified site. Bonds and moves are net changes, since a like atom can drop into the hole. Only these products were tried.", "from_this_surface": [{"leaves_as": "SiH(g)", "its_unpaired_electrons_in_r²SCAN+rVV10": 1, "energy_eV": {"r²SCAN+rVV10": 5.5, "RPBE": 4.49, "rev-vdW-DF2": 5.07, "HSE06": 5.27}, "methods_on_the_sign": "they agree", "bonds_cut": {"Ge–Si": 1, "Si–O": 2}, "net_bonds_gained_by_the_rest": {"Si–O": 1, "Ge–O": 1, "Ge–Si": -1}, "its_ligands": "It had 1 of its 1 ligand already.", "atoms_tried": 10, "largest_move_of_the_rest_Å": 1.57}, {"leaves_as": "SiO(g)", "its_unpaired_electrons_in_r²SCAN+rVV10": 0, "energy_eV": {"r²SCAN+rVV10": 4.31, "RPBE": 2.88, "rev-vdW-DF2": 3.51, "HSE06": 4.01}, "methods_on_the_sign": "they agree", "bonds_cut": {"Ge–Si": 1, "Si–H": 1, "Si–O": 2}, "net_bonds_gained_by_the_rest": {"Si–O": 1, "Ge–H": 1}, "its_ligands": "It had 1 of its 1 ligand already.", "atoms_tried": 7, "largest_move_of_the_rest_Å": 2.15}, {"leaves_as": "GeO(g)", "its_unpaired_electrons_in_r²SCAN+rVV10": 0, "energy_eV": {"r²SCAN+rVV10": 5.26, "RPBE": 3.49, "rev-vdW-DF2": 4.27, "HSE06": 5.03}, "methods_on_the_sign": "they agree", "bonds_cut": {"Ge–Si": 2, "Ge–Ge": 1, "Ge–H": 1, "Si–O": 2}, "net_bonds_gained_by_the_rest": {"Si–Si": 1, "Si–H": 1}, "its_ligands": "It had none of its 1 ligand, and took 1 from other atoms.", "atoms_tried": 10, "largest_move_of_the_rest_Å": 3.36}], "from_the_starting_surface": [{"leaves_as": "SiH(g)", "its_unpaired_electrons_in_r²SCAN+rVV10": 1, "energy_eV": {"r²SCAN+rVV10": 6.18, "RPBE": 5.19, "rev-vdW-DF2": 5.57, "HSE06": 5.98}, "methods_on_the_sign": "they agree", "bonds_cut": {"Ge–Si": 2, "Si–Si": 1, "Si–H": 1, "Ge–H": 1}, "net_bonds_gained_by_the_rest": {"Si–H": 1}, "its_ligands": "It had 1 of its 1 ligand, but by the net change it left 1 of those behind, and took 1 from other atoms.", "atoms_tried": 10, "largest_move_of_the_rest_Å": 1.93}, {"leaves_as": "GeH(g)", "its_unpaired_electrons_in_r²SCAN+rVV10": 1, "energy_eV": {"r²SCAN+rVV10": 5.93, "RPBE": 4.78, "rev-vdW-DF2": 5.34, "HSE06": 5.79}, "methods_on_the_sign": "they agree", "bonds_cut": {"Ge–Ge": 2, "Ge–Si": 1}, "its_ligands": "It had 1 of its 1 ligand already.", "atoms_tried": 10, "largest_move_of_the_rest_Å": 1.14, "with_the_rest_in_its_lowest_known_form": {"about": "Another calculation reached a lower structure of the remaining atoms, from another starting surface on the same held atoms. Getting there from this one may take several hops, which weren't calculated.", "energy_eV": {"r²SCAN+rVV10": 5.74, "RPBE": 4.57, "rev-vdW-DF2": 5.11, "HSE06": 5.59}}}]}, "the_modified_layer": {"about": "All in r²SCAN+rVV10, as means over each group. For the surface's own atoms, two numbers are the values before and after the modification. Bonds are judged by distance. A back bond joins two of the starting surface's atoms, other than H and terminal groups, and counts as broken once it's 25% longer or another atom has gone into it. ICOHP (more negative for a stronger covalent bond, and not a bond energy) and the bond order ICOBI come from our DFT code's own, still provisional projection, and compare only between bonds of the same elements. Bader's charges are left out where their basins are in doubt. Löwdin's depend on the projection, and show only trends.", "added_atoms": [{"atoms": "2 O, bonded to 2 Si, with at least one of those over 0.6 Å above it", "height_over_those_Å": -0.03, "Bader_charge_e": -1.7, "Löwdin_charge_e": -0.81, "O–Si": {"length_Å": 1.635, "ICOHP_eV": -8.27, "ICOBI": 0.75}}, {"atoms": "2 O, bonded to 2 Si", "height_over_those_Å": 0.56, "Bader_charge_e": -1.68, "Löwdin_charge_e": -0.79, "O–Si": {"length_Å": 1.64, "ICOHP_eV": -8.33, "ICOBI": 0.76}}], "lowest_and_highest_added_atom_over_the_starting_top_Å": [-3.18, -0.57], "mean_distance_to_the_nearest_like_added_atom_Å": {"O": 2.5}, "the_surface's_atoms": [{"atoms": "3 Si, bonded to 1 O of the added atoms", "rise_Å": 0.01, "Bader_charge_e": [0.16, 1.06], "change_of_Löwdin_charge_e": 0.56, "back_bonds_an_atom": {"before": 4.0, "kept": 3.0, "broken": 1.0}, "kept_back_bonds": {"to": "Ge, Si", "length_Å": [2.383, 2.365], "ICOHP_eV": [-5.42, -5.61], "ICOBI": [0.913, 0.887]}}, {"atoms": "1 Si, bonded to 2 O of the added atoms", "rise_Å": 0.94, "Bader_charge_e": [0.76, 2.52], "change_of_Löwdin_charge_e": 1.05, "back_bonds_an_atom": {"before": 3.0, "kept": 1.0, "broken": 2.0}, "kept_back_bonds": {"to": "Ge", "length_Å": [2.454, 2.427], "ICOHP_eV": [-4.89, -5.31], "ICOBI": [0.902, 0.848]}}, {"atoms": "1 Si, bonded to 3 O of the added atoms", "rise_Å": 0.88, "Bader_charge_e": [0.07, 2.65], "change_of_Löwdin_charge_e": 1.45, "back_bonds_an_atom": {"before": 4.0, "kept": 1.0, "broken": 3.0}, "kept_back_bonds": {"to": "Ge", "length_Å": [2.405, 2.303], "ICOHP_eV": [-5.29, -6.21], "ICOBI": [0.925, 0.866]}}], "broken_back_bonds_in_the_cell": 4}, "levels_eV": {"about": "The edges are the highest filled and lowest empty levels on the mesh, from the vacuum over the top face. The whole slab's are often states of its untreated back. They are a thin slab's, which may be surface states, and aren't the bulk's ionisation energy or electron affinity.", "edges": {"r²SCAN+rVV10": {"before": {"whole_slab": [-5.04, -3.58]}, "after": {"whole_slab": [-5.1, -3.52]}}, "HSE06": {"before": {"whole_slab": [-5.24, -3.4]}, "after": {"whole_slab": [-5.32, -3.33]}}}, "rise_of_the_vacuum_level_over_the_held_atoms'_potential": {"r²SCAN+rVV10": 0.06, "RPBE": 0.05, "rev-vdW-DF2": 0.06, "HSE06": 0.08}}, "other_structures": {"others_that_r²SCAN+rVV10_relaxed_to_within_0.01_to_0.2_eV_a_cell": 0}, "structure": {"about": "Relaxed in r²SCAN+rVV10, in Cartesian Å, and without its 40 deepest atoms.", "cell": [[11.067, 0.0, 0.0], [0.0, 11.067, 0.0], [0.0, 0.0, 30.0]], "added": ["O 1.18 0.71 12.04", "O 10.53 10.27 11.00", "O 0.57 2.60 10.13", "O 1.75 0.53 9.42"], "others": ["H 0.29 9.82 13.38", "H 3.63 2.77 12.86", "H 8.25 3.06 12.55", "H 10.74 5.60 12.49", "H 3.11 8.04 12.48", "H 8.26 8.24 12.48", "H 5.61 11.01 12.47", "H 5.65 5.54 12.46", "Si 0.73 10.21 12.02", "Ge 3.70 2.32 11.39", "Ge 2.46 8.69 11.25", "Ge 7.76 3.39 11.13", "Si 5.17 0.42 11.12", "Si 10.45 6.09 11.11", "Si 6.05 5.12 11.09", "Ge 8.68 7.76 11.08", "Si 1.65 1.53 10.70", "Ge 1.28 6.98 9.96", "Ge 4.30 4.10 9.90", "Si 4.17 9.73 9.90", "Ge 6.90 1.46 9.89", "Si 9.65 9.51 9.85", "Si 6.91 6.85 9.81", "Ge 9.45 4.43 9.75", "Si 10.95 2.99 8.66", "Ge 2.71 5.48 8.63", "Si 5.54 8.32 8.62", "Ge 8.36 11.06 8.59", "Si 2.83 10.89 8.39", "Ge 0.01 8.33 8.37", "Ge 5.56 2.76 8.34", "Si 8.15 5.65 8.26", "Si 9.78 1.41 7.28", "Ge 4.16 6.90 7.23", "Si 1.35 4.13 7.15", "Ge 6.90 9.68 7.14", "Ge 4.08 1.36 7.04", "Si 1.42 9.66 7.02", "Si 6.92 4.15 7.01", "Ge 9.67 6.93 6.97"]}, "run_times": ["r²SCAN+rVV10 relaxation of the starting surface in our DFT code, with other functionals' single points (80 atoms): 508 s on 16 vCPUs (AMD EPYC).", "r²SCAN+rVV10 relaxations of a gas in our DFT code, with other functionals' single points, 8 runs (1 to 3 atoms): 29 to 800 s each on 8 vCPUs (AMD EPYC).", "relaxations with the treatment undone, on the learned potential PET-MAD-S (1.6): 32 s on 16 vCPUs (Intel Xeon 6975P-C).", "r²SCAN+rVV10 relaxations of the surfaces that products leave behind, in our DFT code, with other functionals' single points, 2 runs (78 atoms): 1,415 to 5,459 s each on 16 vCPUs (AMD EPYC).", "HSE06 single points in our DFT code, from r²SCAN+rVV10's states, 2 runs (80 to 84 atoms): 94 to 106 s each on one H200.", "HSE06 single points in our DFT code, from r²SCAN+rVV10's states, 2 runs (78 to 82 atoms): 46 to 52 s each on one H100.", "basin hopping on the learned potentials PET-MAD-XS and PET-MAD-S (1.6), 3 runs (84 atoms): 746 to 930 s each on 16 vCPUs (AMD EPYC, Intel Xeon).", "random changes to structures, with no calculation: 8 s on 4 vCPUs (AMD EPYC).", "relaxations with a learned potential, and not DFT, 3 runs (84 atoms): 1 to 21 s each on one shared H100.", "r²SCAN+rVV10 relaxations of a coverage's candidates in our DFT code, with other functionals' single points (84 atoms): 2,091 s on 16 vCPUs (AMD EPYC).", "r²SCAN+rVV10 relaxations of the surfaces that products leave behind, in our DFT code, with other functionals' single points, 2 runs (82 atoms): 2,591 to 3,942 s each on 32 vCPUs (AMD EPYC, AMD EPYC 9755)."]}